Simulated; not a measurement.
{"formula": "Fe2Co3Ge", "space_group": "P-3m1", "property": "magnetic ground state among collinear orders", "method": {"name": "r²SCAN", "program": "dft", "known_error": "On metals of V to Ni other than oxides and halides in our tests, it told rightly whether a magnet has a net moment or is an antiferromagnet in 82 of 96, made strong magnets' net moments 14% too large on average, and gave moments to 13 of 22 that have no magnetic order. Its competing phases and elements may have used one too. Put on one zero, their energies agreed within 0.13 meV per atom in nine of ten, but about one magnetic run in fifty ended in another state."}, "notes": ["The moments are spins alone, and a site's is that within a sphere whose radius is about 0.4 of its atom's shortest bond.", "A label such as Fe1 counts that element's sites, in the structure's order.", "The polarisation is averaged over about 0.1 eV.", "Moments that are too large can reverse the polarisation's sign, as they do in iron.", "r²SCAN puts the magnetic metals Cr, Fe and Co too low in energy beside many of their compounds, so one that has been made can seem unstable, most of all where that element is among its competing phases.", "In our tests r²SCAN made most magnetic metals' net moments too large, a few by over half. A weak moment can be several times too large, and even a large one may not be real."], "caution": "Some of these results are doubtful; see the notes after them.", "values": {"magnetic_order": "ferromagnetic", "kind_of_order_is_decided_in_this_method": true, "net_moment_μB_per_formula_unit": 10.89, "magnetisation_T": 1.83, "site_moments_μB": {"Fe1": 3.16, "Fe2": 3.1, "Fe3": 3.11, "Co1": 1.68, "Co2": 1.52, "Co3": 1.89}, "spin_polarisation_at_fermi_level_percent": 39, "list_of_orders": [{"order": "parallel spins", "energy_meV_per_magnetic_atom": 0}, {"order": "spins opposed in none of the Co3–Fe3 pairs at 2.44 Å, none of the Co1–Fe1 pairs at 2.45 Å, none of the Co3–Fe1 pairs at 2.46 Å, none of the Co2–Fe2 pairs at 2.47 Å, none of the Co3–Fe3 pairs at 2.47 Å and all of the Co2–Fe3 pairs at 2.48 Å", "energy_meV_per_magnetic_atom": 111}, {"order": "spins opposed in none of the Co3–Fe3 pairs at 2.44 Å, none of the Co1–Fe1 pairs at 2.45 Å, none of the Co3–Fe1 pairs at 2.46 Å, all of the Co2–Fe2 pairs at 2.47 Å, none of the Co3–Fe3 pairs at 2.47 Å and none of the Co2–Fe3 pairs at 2.48 Å", "energy_meV_per_magnetic_atom": 129}, {"order": "spins opposed in all of the Co3–Fe3 pairs at 2.44 Å, all of the Co1–Fe1 pairs at 2.45 Å, none of the Co3–Fe1 pairs at 2.46 Å, none of the Co2–Fe2 pairs at 2.47 Å, all of the Co3–Fe3 pairs at 2.47 Å and none of the Co2–Fe3 pairs at 2.48 Å", "energy_meV_per_magnetic_atom": 222}]}, "structure": {"cell": {"a": 4.025, "c": 9.889}, "sites": [["Fe", "1a", 0, 0, 0], ["Fe", "1b", 0, 0, 0.5], ["Fe", "2d", "1/3", "2/3", 0.1661], ["Co", "2c", 0, 0, 0.2479], ["Co", "2d", "1/3", "2/3", 0.4168], ["Co", "2d", "1/3", "2/3", 0.9195], ["Ge", "2d", "1/3", "2/3", 0.667]], "relaxed_in": "r²SCAN", "starting_structure": "a calculated one from the Alexandria database"}, "ground_state": {"method": "r²SCAN", "program": "dft", "energy_above_hull_meV_per_atom": 2}, "notes_on_the_results": {"notes": ["By their coarse meshes of k-points, the list's energies can be several meV off.", "This is the lowest state found from 52 collinear starts. The list's distances and energies, per Fe or Co atom, are from rougher runs with fewer k-points, on the structure relaxed from parallel spins. With the two compared states relaxed and with the full k-points, the best other state lies 106 meV per Fe or Co atom higher. The list leaves out further states, from +178 up.", "It isn't a half-metal: the minority spin has a gap of 0.43 eV, but the Fermi level lies 0.20 eV above it."]}}